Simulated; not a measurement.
{"formula": "Bi3InSe6", "space_group": "R3m", "property": "Seebeck coefficient against doping and temperature", "of": {"carriers": "holes"}, "method": {"name": "Boltzmann equation at a constant relaxation time, on r²SCAN's bands with spin–orbit coupling and without rVV10", "program": "The DFT code and BoltzTraP2 26.3.1", "known_error": "In our tests on 18 doped crystals with gaps under 1 eV in r²SCAN, it missed 76 measured coefficients by 24 μV/K in the median, and nine in ten by under 100. Our checks add no k-points between the lines that a note describes, so a value can occasionally be off by several times what they show, above all where many bands cross near an edge, as in a supercell."}, "notes": ["The undoped values hang on the gap, and the coefficient above all on the assumption that electrons and holes have the same relaxation time. At 300 K they hold only for a perfect crystal, since a real one's defects can outnumber so few carriers.", "Each mass is that of one parabolic band with as many holes and the same conductivity or Seebeck coefficient. Those are of the holes alone, and count the undoped crystal's own among them.", "The values without an axis are for grains of all orientations side by side.", "While one sign of carrier conducts, the coefficient depends on how the relaxation time changes with energy, and not on its length. The second set of values has scattering in proportion to the density of states, which in doped crystals missed measurements by more, nearly always falling short, and sometimes had the wrong sign.", "Doping only moves the Fermi level in the static crystal's bands, which is crude at 10²¹ per cm³. Phonon drag and polarons are left out, and whether the crystal can be so doped or so heated isn't calculated.", "The remaining notes are on the crystal's structure and ground state.", "The ground state's two gaps alone don't show whether spin–orbit coupling has inverted the bands.", "Without spin–orbit coupling, the gap in r²SCAN+rVV10 of a compound of Pb, Bi or Po can be far wider than the real one, as it is in PbTe and Bi₂Te₃.", "With spin–orbit coupling a gap in r²SCAN+rVV10 is usually too narrow, unless the bands are inverted, so it needn't be nearer the real one than the gap without."], "caution": "Some of these results are doubtful; see the notes after them.", "values": {"net_doping_per_cm3": [1e+18, 1e+19, 1e+20, 1e+21], "seebeck_coefficient_microvolt_per_K": {"300 K": [333, 170, 72, 61], "600 K": [-50, 232, 156, 100], "900 K": [-90, 19, 222, 139]}, "seebeck_coefficient_with_scattering_by_density_of_states_microvolt_per_K": {"300 K": [258, 93, 8, 7], "600 K": [-160, 70, 36, -5], "900 K": [-154, -136, 34, 4]}, "seebeck_coefficient_by_axis_microvolt_per_K": {"a": {"300 K": [340, 182, 81, 63], "600 K": [-85, 233, 163, 99], "900 K": [-112, -7, 224, 135]}, "c": {"300 K": [316, 140, 25, 50], "600 K": [180, 230, 118, 112], "900 K": [180, 234, 213, 161]}}, "conductivity_over_relaxation_time_1e18_per_ohm_m_s": {"300 K": [0.069, 0.61, 3.6, 18], "600 K": [0.27, 0.47, 3.1, 17], "900 K": [0.99, 0.89, 2.5, 16]}, "conductivity_over_relaxation_time_by_axis_1e18_per_ohm_m_s": {"a": {"300 K": [0.071, 0.65, 4.6, 23], "600 K": [0.35, 0.55, 3.9, 22], "900 K": [1.4, 1.2, 3.2, 21]}, "c": {"300 K": [0.065, 0.53, 1.7, 7.0], "600 K": [0.11, 0.29, 1.5, 7.2], "900 K": [0.22, 0.29, 1.2, 7.3]}}, "undoped_seebeck_coefficient_microvolt_per_K": {"300 K": -135, "600 K": -116, "900 K": -100}, "undoped_seebeck_coefficient_with_scattering_by_density_of_states_microvolt_per_K": {"300 K": -250, "600 K": -182, "900 K": -154}, "undoped_seebeck_coefficient_by_axis_microvolt_per_K": {"a": {"300 K": -195, "600 K": -147, "900 K": -121}, "c": {"300 K": null, "600 K": 133, "900 K": 172}}, "undoped_conductivity_over_relaxation_time_1e18_per_ohm_m_s": {"300 K": 0.016, "600 K": 0.29, "900 K": 1.0}, "undoped_conductivity_over_relaxation_time_by_axis_1e18_per_ohm_m_s": {"a": {"300 K": 0.02, "600 K": 0.39, "900 K": 1.4}, "c": {"300 K": 0.0094, "600 K": 0.098, "900 K": 0.22}}, "undoped_carriers_of_each_sign_per_cm3": {"300 K": 8.2e+16, "600 K": 1.9e+18, "900 K": 8.6e+18}, "fermi_level_below_the_valence_band_top_eV": {"300 K": [-0.04, 0.03, 0.15, 0.34], "600 K": [-0.11, -0.04, 0.11, 0.33], "900 K": [-0.15, -0.11, 0.05, 0.29]}, "conductivity_mass_in_electron_masses": {"300 K": [0.41, 0.46, 0.77, 1.6], "600 K": [0.65, 0.68, 0.92, 1.6], "900 K": [0.98, 0.99, 1.1, 1.7]}, "seebeck_mass_in_electron_masses": {"300 K": [0.32, 0.34, 0.54, 2.1], "600 K": [0.48, 0.5, 0.7, 1.8], "900 K": [0.8, 0.81, 0.97, 1.8]}, "highest_power_factor_over_relaxation_time_1e10_W_per_m_K2_s": {"300 K": 6.6, "600 K": 17, "900 K": 31}, "doping_at_that_power_factor_per_cm3": {"300 K": 1e+21, "600 K": 1e+21, "900 K": 1e+21}, "seebeck_coefficient_at_that_power_factor_microvolt_per_K": {"300 K": 61, "600 K": 100, "900 K": 139}, "with_a_coefficient_of_at_least_100_microvolt_per_K": {"highest_power_factor_over_relaxation_time_1e10_W_per_m_K2_s": {"300 K": 2.0}, "doping_at_that_power_factor_per_cm3": {"300 K": 4e+19}, "seebeck_coefficient_at_that_power_factor_microvolt_per_K": {"300 K": 101}}, "gap_of_these_bands_eV": 0.2}, "structure": {"cell": {"a": 4.096, "c": 58.049}, "sites": [["Bi", "3a", 0, 0, 0], ["Bi", "3a", 0, 0, 0.1028], ["Bi", "3a", 0, 0, 0.5035], ["In", "3a", 0, 0, 0.6023], ["Se", "3a", 0, 0, 0.1972], ["Se", "3a", 0, 0, 0.2994], ["Se", "3a", 0, 0, 0.4089], ["Se", "3a", 0, 0, 0.6936], ["Se", "3a", 0, 0, 0.803], ["Se", "3a", 0, 0, 0.9136]], "relaxed_in": "r²SCAN+rVV10", "starting_structure": "a calculated one from the Materials Project"}, "ground_state": {"method": "r²SCAN+rVV10", "program": "dft", "energy_above_hull_meV_per_atom": 4, "magnetic_order": "none"}, "notes_on_the_results": {"notes": ["The undoped crystal's own electrons and holes change the coefficient by 10 μV/K or more up to 10¹⁸ per cm³ at 300 K, up to 10¹⁹ at 600 K and up to 10²⁰ at 900 K, and the second set's often at heavier doping and lower temperature too. Those values, of which some even have their sign reversed, hang on the gap, and on giving electrons and holes the same relaxation time. r²SCAN usually makes a gap too narrow. HSE06 gives these bands a gap of 0.29 eV.", "The bands have a gap of 0.20 eV, against a gap of 0.81 eV without spin–orbit coupling.", "The sums count the calculated bands' states within 1.2 eV of the band edges, with BoltzTraP2's limit on the Fermi function's argument (fd._FD_XMAX) set to 60. For the second set, our script finds the mean squared velocity at each energy in bins of 0.005 meV, on up to eight randomly shifted k-meshes.", "BoltzTraP2 interpolated the bands from 869 k-points that symmetry leaves distinct, and misses further points near the edges by about 1 meV. The crystal's lattice planes lie up to 19.3 Å apart, so each k-point near a band edge was put on a line of 16 across the zone, at right angles to those planes. As a check, the sums were repeated with lines of half as many, and with a Fourier series that is smoother from one line to the next, and on a coarser mesh of the interpolated bands, each time with other random shifts. That changes the given tables of Seebeck coefficients and conductivities by 4% or less, with a coefficient's size taken as at least 86 μV/K and at most 500. Any that it changes by over 5%, or doesn't give, is null, as is an axis's coefficient wherever its conductivity is. So is any mass or power factor that rests on one, or itself changes by over 10%, or whose best doping isn't settled.", "The highest power factor is sought among the dopings of 10¹⁷ to 10²¹ per cm³ that give the coefficient the carriers' own sign, and leave the Fermi level within 0.5 eV of the gap. At 300, 600 and 900 K it is still rising at one of those limits. At 300 K its coefficient is under 100 μV/K in size, so the carriers' own conduction of heat would leave a poor thermoelectric."]}, "run_times": {"this_property": ["r²SCAN single point, 2 runs (10 atoms): 11 s (49 k-points) and 14 s (169 k-points) on 4 vCPUs (Intel Xeon).", "r²SCAN single point with band energies, 2 runs (10 atoms, 49 k-points): 11 s (bands at 3 k-points) and 18 s (bands at 28 k-points) on 4 vCPUs (AMD EPYC).", "r²SCAN+SOC single point with band energies, 8 runs (10 atoms, 49 k-points): from 20 s (bands at 8 k-points) to 3.7 min (bands at 190 k-points) on 16 vCPUs, summing to 13 min.", "BoltzTraP2, band interpolation and Boltzmann transport, 4 runs (10 atoms, 18 bands): from 41 s (441 irreducible k-points) to 60 s (869 irreducible k-points) on 4 vCPUs (AMD EPYC), summing to 3.2 min.", "Together these used 3.7 vCPU-hours."]}}